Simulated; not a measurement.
{"formula": "YNiO3", "space_group": "R-3c", "property": "plasma frequency and Fermi velocity", "method": {"name": "r²SCAN+U (U = 2.4 eV on Ni)", "program": "The DFT code and BoltzTraP2 26.3.1", "known_error": "In our tests on 28 metals, its plasma frequencies missed the measured ones by 13% in the median and were mostly too high, most of all in the magnets Fe and FeSn, at 1.7 and 2.6 times the measured."}, "notes": ["BoltzTraP2 interpolated the bands from 11726 irreducible k-points. The sums over the Fermi surface are at 300 K, without spin–orbit coupling. The plasma frequency is Drude's, unscreened. All electrons are taken to have one mean free path λ, which isn't calculated. Correlations that make electrons heavier are left out.", "These figures depend on the U, and this method can leave a real Mott insulator metallic.", "These are the figures of the magnetic order that is given, and can change much with that order.", "The remaining notes are on the crystal's structure and ground state.", "r²SCAN+U can choose the wrong magnetic order, or give one to a crystal that really has none."], "caution": "The crystal's structure or ground state is in some doubt; see the notes after the results.", "values": {"plasma_frequency_eV": 2.79, "rms_fermi_velocity_1e5_m_per_s": 5.31, "resistivity_times_mean_free_path_1e-16_ohm_m2": 35.1, "lowest_plasma_frequency_eV": 2.73, "highest_plasma_frequency_eV": 2.91, "resistivity_times_mean_free_path_along_best_axis_1e-16_ohm_m2": 34.6, "resistivity_times_mean_free_path_along_worst_axis_1e-16_ohm_m2": 35.3, "spin_polarisation_of_current_percent": 100}, "structure": {"cell": {"a": 5.395, "c": 12.486}, "sites": [["Y", "6a", 0, 0, 0.25], ["Ni", "6b", 0, 0, 0], ["O", "18e", 0.413, 0, 0.25]], "relaxed_in": "r²SCAN+U (U = 2.4 eV on Ni)", "starting_structure": "a calculated one from the Alexandria database"}, "ground_state": {"method": "r²SCAN+U", "program": "dft", "energy_above_hull_meV_per_atom": 47, "magnetic_order": "ferromagnetic"}, "notes_on_the_results": {"notes": ["The plasma frequency is 2.73 eV in the ab plane and 2.91 along c, with a root mean square of 2.79.", "The resistivity times λ is 35.3 × 10⁻¹⁶ Ω m² in the ab plane and 34.6 along c, with a harmonic mean of 35.1.", "The mean plasma frequency is 2.79 eV for the majority spin and 0.00 eV for the minority spin, which add in squares. In these sums the two spins have 0.11 and 0.00 states per eV and atom. With one relaxation time, the current's spin polarisation is 100%, in favour of the majority spin.", "The remaining notes are on the crystal's structure and ground state.", "The crystal lies 47 meV per atom above another structure of this formula, one from the Materials Project in space group Pnma.", "The Ni ions lie on a symmetry axis and, by a rough count from the net moment, may have their d level partly filled, and no run started from a Jahn–Teller distortion that alternates from ion to ion. So r²SCAN+U could have missed a gap that needs such a distortion, or an order of the orbitals or charges.", "The crystal comes out as a metal with its U, which suits insulators: a U favours moments, and an order of charges or orbitals that would open a gap can be missed."]}, "run_times": {"this_property": ["r²SCAN+U single point with band energies, 31 runs (10 atoms, 1,024 k-points, spin-polarised): from 10 s (bands at 85 k-points) to 30 s (bands at 782 k-points) on 16 vCPUs, summing to 12 min.", "BoltzTraP2, band interpolation and Boltzmann transport, 4 runs (10 atoms, 4 bands): from 4 s (85 irreducible k-points) to 14 s (1,469 irreducible k-points) on 4 vCPUs (Intel Xeon), summing to 26 s.", "BoltzTraP2, band interpolation and Boltzmann transport, 2 runs (10 atoms, 4 bands): 2.0 min (4,237 irreducible k-points) and 11 min (11,726 irreducible k-points) on 32 vCPUs.", "Together these used 10 vCPU-hours."]}}